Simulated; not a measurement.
{"formula": "BaPd3Sn2", "space_group": "P6/mmm", "property": "orbital make-up of the electronic states", "method": {"name": "r²SCAN, with Löwdin's projections of the states", "program": "our DFT code", "known_error": "In our tests on 61 crystals, our DFT code and VASP agreed within 0.05 eV on a centre and 1 point on a share nine times in ten, but another choice of orbitals often changes a share by 10 to 60% of itself, and typically moves a centre by 0.1 eV, or by 0.3 for an early metal's d and 0.7 for a metal's p."}, "notes": ["Our DFT code projects the states on free atoms' orbitals, made orthogonal by Löwdin's method, and our own script averages over energy, so counts and shares are approximate.", "A shell's centre is the mean energy of the middle 80% of its filled states, over all its element's atoms, and its marks are the means around their 10% and 90% points. Its count includes its share of the bonds, so a formally empty shell has one too.", "Energies are from the Fermi level, and states are counted down to −12 eV, or −17 for Ba 5p, Sn 5s and Sn 5p. A shell may have gaps between its marks, so its centre is a mean and needn't be a level. Weight in a distant band can pull a mark far out, and the centre too.", "Densities of states are of both spins, and are converged to about 5%, except beside narrow peaks and in dips. Those at the Fermi level are averaged over about 0.1 eV, so beside a steep edge they take in its tail.", "The rest of the states lies in shells that aren't named, such as most elements' outer s, or in no orbital, as between the atoms. Most metals' empty p shells aren't projected on, so their neighbours' counts and shares take in part of that weight.", "The empty d shell of Ba is projected on for the shares, and not for the counts.", "The d shell of Ba is wide enough to take in part of the neighbours' states, so its weight at the Fermi level can be too high.", "These states are calculated without spin–orbit coupling, which would split Ba 5p and Sn 5p."], "structure": {"cell": {"a": 6.183, "c": 4.101}, "sites": [["Ba", "1a", 0, 0, 0], ["Pd", "3g", 0.5, 0, 0.5], ["Sn", "2c", "1/3", "2/3", 0]], "relaxed_in": "r²SCAN", "starting_structure": "a calculated one from the Alexandria database"}, "values": {"filled_shells": {"Ba 5p": {"electrons_per_atom": 6.0, "centre_eV": -14.21, "lower_mark_eV": -14.4, "upper_mark_eV": -13.6}, "Pd 4d": {"electrons_per_atom": 9.4, "centre_eV": -3.29, "lower_mark_eV": -4.7, "upper_mark_eV": -2.1}, "Sn 5s": {"electrons_per_atom": 1.5, "centre_eV": -8.07, "lower_mark_eV": -9.5, "upper_mark_eV": -2.8}, "Sn 5p": {"electrons_per_atom": 2.9, "centre_eV": -3.33, "lower_mark_eV": -6.0, "upper_mark_eV": -0.6}}, "states_at_the_fermi_level_per_eV_per_atom": 0.64, "mean_states_per_eV_per_atom_in_ranges_from_the_fermi_level": {"−1.5 to 0 eV": 0.36, "−0.3 to 0 eV": 0.37, "0 to 0.3 eV": 0.85, "0 to 1.5 eV": 0.53}, "shares_at_the_fermi_level_percent": {"Ba 5d": 32, "Sn 5p": 27, "Pd 4d": 18, "Sn 5s": 5, "the rest": 18}, "states_at_the_fermi_level_per_eV_per_atom_of_its_element": {"Ba 5d": 1.23, "Pd 4d": 0.23, "Sn 5s": 0.094, "Sn 5p": 0.51}}, "ground_state": {"method": "r²SCAN", "program": "our DFT code", "energy_above_hull_meV_per_atom": 53, "magnetic_order": "none"}, "notes_on_the_results": {"notes": ["Within 1.5 eV of the Fermi level the density of states, per eV and atom and averaged over about 0.1 eV, is highest (0.87) at +0.15 eV. It stays above half of that from −0.13 to +0.88 eV. Within 1.5 eV of the Fermi level it is lowest (0.27) at −0.90 eV."]}, "run_times": {"this_property": ["Our DFT code, r²SCAN single point with density of states, 2 runs (6 atoms, 441 k-points, 2,304-point k-mesh for the density of states): 19 to 59 s each on 4 vCPUs.", "Of these, the runs added for the analysis of the shells (methods run: r²SCAN) used 3.9 vCPU-minutes.", "Of these, the runs added for the analysis of the Fermi level (methods run: r²SCAN) used 76 vCPU-seconds.", "A calculation may also rest on runs that weren't added for it."]}}